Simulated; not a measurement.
{"formula": "Sc4Ni2Pd", "space_group": "R-3m", "property": "orbital make-up of the electronic states", "method": {"name": "r²SCAN, with Löwdin's projections of the states", "program": "our DFT code", "known_error": "In our tests on 61 crystals, our DFT code and VASP agreed within 0.05 eV on a centre and 1 point on a share nine times in ten, but another choice of orbitals often changes a share by 10 to 60% of itself, and typically moves a centre by 0.1 eV, or by 0.3 for an early metal's d and 0.7 for a metal's p."}, "notes": ["Our DFT code projects the states on free atoms' orbitals, made orthogonal by Löwdin's method, and our own script averages over energy, so counts and shares are approximate.", "A shell's centre is the mean energy of the middle 80% of its filled states, over all its element's atoms, and its marks are the means around their 10% and 90% points. Its count includes its share of the bonds, so a formally empty shell has one too.", "Energies are from the Fermi level, and states are counted down to −12 eV, or −17 for Sc 3d. A shell may have gaps between its marks, so its centre is a mean and needn't be a level. Weight in a distant band can pull a mark far out, and the centre too.", "Densities of states are of both spins, and are converged to about 5%, except beside narrow peaks and in dips. Those at the Fermi level are averaged over about 0.1 eV, so beside a steep edge they take in its tail.", "The rest of the states lies in shells that aren't named, such as most elements' outer s, or in no orbital, as between the atoms. Most metals' empty p shells aren't projected on, so their neighbours' counts and shares take in part of that weight.", "The d shell of Sc is wide enough to take in part of the neighbours' states, so its weight in the filled states and at the Fermi level can be too high."], "caution": "The crystal's structure or ground state is in some doubt; see the notes after the results.", "structure": {"cell": {"a": 4.498, "c": 21.64}, "sites": [["Sc", "6c", 0, 0, 0.1293], ["Sc", "6c", 0, 0, 0.3808], ["Ni", "6c", 0, 0, 0.2538], ["Pd", "3a", 0, 0, 0]], "relaxed_in": "r²SCAN", "starting_structure": "a calculated one from the Alexandria database"}, "values": {"filled_shells": {"Sc 3d": {"electrons_per_atom": 1.9, "centre_eV": -1.92, "lower_mark_eV": -4.1, "upper_mark_eV": -0.3}, "Ni 3d": {"electrons_per_atom": 8.9, "centre_eV": -2.21, "lower_mark_eV": -2.8, "upper_mark_eV": -1.7}, "Pd 4d": {"electrons_per_atom": 9.2, "centre_eV": -4.03, "lower_mark_eV": -4.6, "upper_mark_eV": -2.6}}, "states_at_the_fermi_level_per_eV_per_atom": 0.71, "mean_states_per_eV_per_atom_in_ranges_from_the_fermi_level": {"−1.5 to 0 eV": 0.53, "−0.3 to 0 eV": 0.62, "0 to 0.3 eV": 0.72, "0 to 1.5 eV": 1.18}, "shares_at_the_fermi_level_percent": {"Sc 3d": 55, "Ni 3d": 16, "Pd 4d": 4, "the rest": 25}, "states_at_the_fermi_level_per_eV_per_atom_of_its_element": {"Sc 3d": 0.69, "Ni 3d": 0.41, "Pd 4d": 0.18}}, "ground_state": {"method": "r²SCAN", "program": "our DFT code", "energy_above_hull_meV_per_atom": 68, "magnetic_order": "ferromagnetic", "kind_of_order_is_decided_in_this_method": false}, "notes_on_the_results": {"notes": ["Within 1.5 eV of the Fermi level the density of states, per eV and atom and averaged over about 0.1 eV, is highest (1.77) at +1.20 eV. It stays above half of that from +0.48 to +1.43 eV. Within 1.5 eV of the Fermi level it is lowest (0.30) at −1.05 eV.", "The remaining notes are on the crystal's structure and ground state.", "The magnetic order is undecided, since the lowest states are too close to rank with confidence. DFT often gives a metal weak moments that the real one lacks, so this one's may not be real."]}, "run_times": {"this_property": ["Our DFT code, r²SCAN single point with density of states, 3 runs (7 atoms, 17×17×17 k-mesh for the density of states, spin-polarised): from 62 s (9×9×9 k-mesh) to 2.1 min (14×14×14 k-mesh) on 16 vCPUs (AMD EPYC), summing to 5.1 min."]}}